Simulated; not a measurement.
{"formula": "Li3MnO4", "space_group": "Pmn2_1", "property": "spontaneous polarisation and its reversal", "method": {"name": "r²SCAN+U (U = 1.7 eV on Mn), by the Berry phase along a path from a relaxed non-polar structure, at 0 K", "program": "The DFT code, with our own scripts for that structure, the path, the branch and the barrier", "known_error": "In our tests on 22 ferroelectric phases, the polarisation at 0 K was typically 28% from the one measured at finite temperature and usually too high, by half or more in all five with barriers under 5 meV per atom. At worst it was 6.6 times the measured one in SrBi₂Ta₂O₉ and 3.5 times in Sn₂P₂S₆, or 1.9 and 2.3 times other published values, which we took up only after seeing those misses. No measurement tests the barrier or the field."}, "notes": ["The polarisation is the change from the reference, a non-polar structure halfway to the reversed crystal, on the one branch that the Berry phase follows over 7 points of a path from there to the crystal, which are interpolated and not relaxed. It is the charge that this route carries, and one that moves other atoms, or turns whole molecules, can give another size or the opposite sign.", "The shifts of the crystal's sites run from the reference to the crystal, and are measured from the mean of the O atoms.", "The reference is the top of the path. Another route could be easier.", "References were sought only in the crystal's primitive cell. An antipolar order that needs a larger cell wasn't tried, and could lie far lower, even below the crystal.", "The remaining notes are on the crystal's structure and ground state.", "In our tests on oxides, the gap in r²SCAN with a U missed measured ones by 0.5 eV on average, and was about as often too wide as too narrow.", "r²SCAN+U can choose the wrong magnetic order, or give one to a crystal that really has none."], "caution": "Some of these results are doubtful; see the notes after them.", "values": {"spontaneous_polarisation_μC_per_cm2": 90.4, "switching_barrier_upper_bound_meV_per_atom": 47.3, "polar_well_depth_upper_bound_meV_per_atom": null, "ideal_switching_field_upper_bound_MV_per_cm": null, "its_components_along_the_axes_μC_per_cm2": {"c": -90.4}, "quanta_between_branches_μC_per_cm2": {"c": 47.7}, "shifts_along_the_polarisation_Å": {"Li1": 0.55, "Li2": 0.55, "Mn": 0.59, "O1": 0.07, "O2": -0.17, "O3": 0.05}, "reference_band_gap_eV": 1.32, "reference_energy_above_the_crystal_meV_per_atom": null, "reference_structure": {"space_group": "Pmmn", "origin_choice": 2, "cell": {"a": 3.923, "b": 6.742, "c": 5.697}, "sites": [["Li", "2a", 0.25, 0.25, 0.1636], ["Li", "4e", 0.25, 0.5028, 0.6725], ["Mn", "2b", 0.25, 0.75, 0.1694], ["O", "2a", 0.25, 0.25, 0.8282], ["O", "2b", 0.25, 0.75, 0.8696], ["O", "4e", 0.25, 0.5315, 0.3187]]}}, "structure": {"cell": {"a": 6.254, "b": 5.373, "c": 4.915}, "sites": [["Li", "2a", 0, 0.162, 0], ["Li", "4b", 0.2476, 0.3296, 0.4992], ["Mn", "2a", 0, 0.8282, 0.4915], ["O", "2a", 0, 0.1277, 0.5982], ["O", "2a", 0, 0.8239, 0.1471], ["O", "4b", 0.223, 0.6795, 0.6006]], "relaxed_in": "r²SCAN+U (U = 1.7 eV on Mn)", "starting_structure": "a calculated one from the Materials Cloud three-dimensional crystals database, as copied in the data set Massive Atomic Diversity"}, "ground_state": {"method": "r²SCAN+U", "program": "dft", "energy_above_hull_meV_per_atom": 60, "magnetic_order": "ferromagnetic", "kind_of_order_is_decided_in_this_method": false}, "notes_on_the_results": {"notes": ["Those differ slightly, which adds to the error of any difference between the runs, and can by itself fail a check.", "Relaxed with its symmetry held, the reference came out 47.3 meV per atom above the crystal. It is given with its own axes, origin and order of sites.", "The ideal field, which is too unsure to be given as a value, came out as 27.8 MV/cm, from the path's steepest slope of the energy against the polarisation, with the whole crystal turning over at once. That is 3.4 times the path's mean slope, against 1.5 in a simple double well. Much of it may therefore arise because the points between the ends aren't relaxed. Real crystals switch at far lower fields, by moving the walls between domains, if they don't break down first.", "The path has a gap at every point that was calculated.", "With a U this crystal's electrons have several states, which weren't searched again in the reference. That could therefore lie lower, so its energy, the well's depth and the field aren't given as values. Where a reference slides back into the crystal, it is relaxed again from a symmetric filling of the orbitals, which can leave it tens of meV per atom too high.", "The remaining notes are on the crystal's structure and ground state.", "The magnetic order is undecided, since the lowest states are too close to rank with confidence.", "The gap depends on the order: in r²SCAN+U and on the same k-points, another state, with opposed spins and no net moment, has a gap that is 0.32 eV wider."]}, "run_times": {"this_property": ["r²SCAN+U relaxation, 6 runs (16 atoms, spin-polarised): from 10 s (60 k-points, 2 steps) to 21 s (72 k-points, 12 steps) on 16 vCPUs (AMD EPYC), summing to 1.8 min.", "r²SCAN+U single point, 3 runs (16 atoms, spin-polarised): from 18 s (240 k-points) to 20 s (648 k-points) on 16 vCPUs (AMD EPYC), summing to 58 s.", "r²SCAN+U single point with band energies, 5 runs (16 atoms, 240 k-points, spin-polarised): from 12 s (bands at 6 k-points) to 27 s (bands at 106 k-points) on 16 vCPUs (AMD EPYC), summing to 87 s.", "r²SCAN+U single point with Berry-phase polarisation, 2 runs (16 atoms, 240 k-points, spin-polarised): 31 to 44 s each on 16 vCPUs (AMD EPYC).", "r²SCAN+U single point with Berry-phase polarisation, 5 runs (16 atoms, 240 k-points, spin-polarised): 14 to 18 s each on 16 vCPUs (AMD EPYC), summing to 82 s.", "Together these used 1.8 vCPU-hours."]}}